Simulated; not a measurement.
{"formula": "TiP2O7", "space_group": "P2_1/c", "property": "spin–orbit splittings at the band edges", "method": {"name": "r²SCAN with spin–orbit coupling", "program": "dft", "known_error": "In our tests on 11 semiconductors with no atom heavier than tellurium, r²SCAN's split-off energies were typically 5% under the measured ones (in Carrier and Wei, arXiv:cond-mat/0403409), while its gaps are usually too narrow, and its spin splittings have had only one test against measurement (Sakano et al., arXiv:1205.3005)."}, "notes": ["The bands, and so the gap, were made self-consistent with spin–orbit coupling, with no atom moved.", "The crystal has an inversion, which with time reversal keeps every level twofold, so no band's spins are split.", "The remaining notes are on the crystal's structure and ground state.", "In a wide-gap oxide of Ti, V, Nb, Ta, Mo or W, the gap in r²SCAN is typically 0 to 15% below the measured edge of absorption, by our tests."], "structure": {"cell": {"a": 5.065, "b": 12.515, "c": 9.523, "beta": 121.24}, "sites": [["Ti", "4e", 0.1198, 0.1498, 0.3427], ["P", "4e", 0.2905, 0.6917, 0.5635], ["P", "4e", 0.4023, 0.0225, 0.6952], ["O", "4e", 0.0395, 0.6811, 0.385], ["O", "4e", 0.1644, 0.5283, 0.225], ["O", "4e", 0.1849, 0.7416, 0.1583], ["O", "4e", 0.2687, 0.1128, 0.5713], ["O", "4e", 0.3418, 0.573, 0.6337], ["O", "4e", 0.4049, 0.2301, 0.9122], ["O", "4e", 0.4309, 0.0593, 0.3477]], "relaxed_in": "r²SCAN", "starting_structure": "a guess, made by putting other elements into another crystal's structure, and relaxing or resizing it with learned potentials"}, "values": {"r²SCAN_gap_without_the_coupling_eV": 3.34, "r²SCAN_gap_with_the_coupling_eV": 3.33, "valence_top_at": "Γ", "conduction_bottom_at": "Γ", "valence_spin_splitting_meV": 0, "valence_spin_splitting_coefficient_α_eV_Å": 0, "conduction_spin_splitting_meV": 0, "conduction_spin_splitting_coefficient_α_eV_Å": 0}, "ground_state": {"method": "r²SCAN", "program": "dft", "energy_above_hull_meV_per_atom": 0, "magnetic_order": "none"}, "notes_on_the_results": {"notes": ["Without the coupling, neither edge is a threefold level that lies clear of the other bands, so no split-off energy is given."]}, "run_times": {"this_property": ["r²SCAN+SOC single point with band energies (40 atoms, 24 k-points, with a search for the band edges over many further k-points): 32 s on 16 vCPUs (AMD EPYC)."]}}